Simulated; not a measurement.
{"formula": "YMg2Au2", "space_group": "P2_1/m", "property": "plasma frequency and Fermi velocity", "method": {"name": "r²SCAN", "program": "The DFT code and BoltzTraP2 26.3.1", "known_error": "In our tests on 28 metals, its plasma frequencies missed the measured ones by 13% in the median and were mostly too high, most of all in the magnets Fe and FeSn, at 1.7 and 2.6 times the measured."}, "notes": ["BoltzTraP2 interpolated the bands from 2033 irreducible k-points. The sums over the Fermi surface are at 300 K, without spin–orbit coupling. The plasma frequency is Drude's, unscreened. All electrons are taken to have one mean free path λ, which isn't calculated. Correlations that make electrons heavier are left out."], "caution": "The crystal's structure or ground state is in some doubt; see the notes after the results.", "structure": {"cell": {"a": 5.138, "b": 4.822, "c": 9.118, "beta": 111.5}, "sites": [["Y", "2e", 0.1218, 0.25, 0.2921], ["Mg", "2e", 0.4097, 0.25, 1.0465], ["Mg", "2e", 0.3633, 0.25, 0.6753], ["Au", "2e", 0.8369, 0.25, 0.9273], ["Au", "2e", 0.7608, 0.25, 0.4853]], "relaxed_in": "r²SCAN", "starting_structure": "a calculated one from the Alexandria database"}, "values": {"plasma_frequency_eV": 4.12, "rms_fermi_velocity_1e5_m_per_s": 5.66, "resistivity_times_mean_free_path_1e-16_ohm_m2": 18.2, "lowest_plasma_frequency_eV": 3.62, "highest_plasma_frequency_eV": 4.51, "resistivity_times_mean_free_path_along_best_axis_1e-16_ohm_m2": 15.7, "resistivity_times_mean_free_path_along_worst_axis_1e-16_ohm_m2": 22.7}, "ground_state": {"method": "r²SCAN", "program": "dft", "energy_above_hull_meV_per_atom": 57, "magnetic_order": "none"}, "notes_on_the_results": {"notes": ["The plasma frequency is 4.51 eV along b, 4.17 at 3° from the normal to the bc plane and 3.62 at 3° from c, with a root mean square of 4.12. On their own k-mesh, these sums have 0.43 states per eV and atom at the Fermi level.", "The resistivity times λ is 15.7 × 10⁻¹⁶ Ω m² along b, 17.4 at 17° from the normal to the bc plane and 22.7 at 17° from c, with a harmonic mean of 18.2.", "The remaining notes are on the crystal's structure and ground state.", "The crystal's relaxation moved far from the starting structure."]}, "run_times": {"this_property": ["r²SCAN single point with band energies, 8 runs (10 atoms, 216 k-points): from 13 s (bands at 111 k-points) to 32 s (bands at 1,017 k-points) on 16 vCPUs, summing to 3.0 min.", "BoltzTraP2, band interpolation and Boltzmann transport, 4 runs (10 atoms, 7 bands): from 5 s (111 irreducible k-points) to 20 s (2,033 irreducible k-points) on 4 vCPUs (Intel Xeon), summing to 36 s.", "Together these used 51 vCPU-minutes."]}}